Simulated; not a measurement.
{"property": "core-level binding energies and their shifts (XPS)", "molecule": "WF6", "molecule_name": "tungsten hexafluoride", "structure_from": "One conformer of a single free molecule, which r²SCAN+rVV10 in our DFT code relaxed from the learned potential OrbMol's. Some such vapours are largely dimers, and some of these compounds may never have been made.", "series": ["Core levels of compounds of W, as free molecules, changing the ligands", "Core levels of the compounds MF6, as free molecules, changing the central atom M"], "definition": "A binding energy is the energy that takes one electron out of that atom's core shell, with the other electrons relaxed and the nuclei held, as in the main line of an X-ray photoelectron spectrum (XPS). It counts from the vacuum level. A shift is this line less the other, so that a positive one is a higher binding energy. Its initial-state part is the change in the depth of the shell's Kohn–Sham level without a hole, and its final-state part is the rest, which is negative where the hole is better screened. Satellites, multiplets and vibrations are left out.", "method": "Plane-wave PAW DFT in VASP 6.6.1, in r²SCAN, HSE06, RPBE and PBEsol, all on that one structure, with a cutoff of 450 eV, real-space projectors, Gaussian smearing of 0.05 eV and a cube 14 Å wide, with the Coulomb kernel cut off. The PAW files are W_sv_GW and F. Each energy is the difference of two self-consistent total energies, with and without the hole (ΔSCF). The hole is spherical and has no spin, and the rest of the core is frozen. The runs have no spin. The electron leaves the molecule. With a hole the bands' fillings are held, with few or no empty bands, so VASP's warnings of too few bands and of their order are expected. The energy is minimised until a step gains under 3 meV, or for at most 40 steps (twice, if those still gain over 30), in PBEsol from the ground state's orbitals, and then in each other functional from the last one's. That aims at the state which grows out of the ground state, though where the hole pulls an empty level down, electrons can drift into it. Charges are Bader's, from critic2, and count the hole's own. They're only a rough guide to a shift, since a hole makes its atom's basin swell, and the border between two atoms of one element moves easily.", "scale": "The calculation gives only differences, so each functional is made to match one measured line of each element, which no shift depends on: W 4f7/2 at 31.4 eV from the Fermi level in tungsten (as given by the X-Ray Data Booklet), with HSE06 made to match r²SCAN on a smaller cell of it; F 1s at 694.31 eV in HF gas (as given by Beach, 1985).", "known_errors": "Our lab check was on free molecules. r²SCAN missed 90 measured shifts between two gases or two atoms of one by 0.14 eV on average, or 7% of their mean size (HSE06 by 0.16 eV, RPBE by 0.21 eV and PBEsol by 0.17 eV), and by 0.8 at most, and had the right sign in 86 of the 86 of 0.2 eV or more. That met our own marks. It didn't cover all of this molecule's elements. A transition metal's own line in a compound is less sure: r²SCAN missed 6 measured shifts of Ti, Cr, Fe and Co between gases by 0.45 eV on average, or 18% (HSE06 by 0.30 eV). The scale of W is set in a metallic crystal, and carries over to other materials less well. On such scales r²SCAN's binding energies of gases were off from measurements by -0.1 to +0.1 eV for Sn, -1.2 to -0.3 eV for Ti, -1.1 to -0.3 eV for Cr, +0.3 to +0.4 eV for Fe and +0.2 to +0.9 eV for Co (at most 0.3%), and no other element was tested. A distance between such a line and another element's has that error too, and shifts between like compounds should be surer. On the molecules by which we chose the PAW files, r²SCAN's shifts differed on average from those of all-electron PySCF, whose whole core relaxes, by 0.07 eV for W (1%; 4 molecules; 0.03 eV in the final-state part alone) and 0.03 eV for F (3%; 8 molecules; 0.01 eV in the final-state part alone). A line also depends on its structure: bonds 0.02 Å shorter moved one molecule's Hf 4f by 0.22 eV.", "second_code": "PySCF repeated the shifts on the same structures, also with a spherical hole that has no spin, but always in the line's own shell, and with the whole core relaxed. Its r²SCAN has all electrons, scalar relativity (X2C), and Dyall's triple-zeta basis, with its core functions on the hole's atom. That missed 84 of our check's measured shifts by 0.14 eV on average, or 7%, where VASP's r²SCAN missed them by 0.13.", "lines": [{"line": "W 4f7/2", "atom": "W1", "which_is": "W bonded to 6 F", "atoms_like_it_with_itself": 1, "bond_lengths_ang": {"F": [1.84, 1.84, 1.84, 1.84, 1.84, 1.84]}, "doubt": "The functionals differ by over 1 eV, which is far more than usual.", "binding_energy_eV": {"r²SCAN": 45.87, "HSE06": 46.44, "RPBE": 45.18, "PBEsol": 45.18}, "in_r²SCAN": {"bader_charge_without_and_with_the_hole_e": [3.43, 3.32]}}, {"line": "F 1s", "atom": "F2", "which_is": "F bonded to W", "atoms_like_it_with_itself": 6, "bond_lengths_ang": {"W": [1.84]}, "binding_energy_eV": {"r²SCAN": 693.39, "HSE06": 693.45, "RPBE": 693.14, "PBEsol": 693.34}, "shifts": [{"from": "free HF's F bonded to H", "eV": {"r²SCAN": -0.92, "HSE06": -0.86, "RPBE": -1.17, "PBEsol": -0.97}, "initial-state_part_in_r²SCAN_eV": 1.59, "final-state_part_in_r²SCAN_eV": -2.51}], "that_shift_in_PySCF": {"eV": {"r²SCAN": -0.89}}, "in_r²SCAN": {"bader_charge_without_and_with_the_hole_e": [-0.57, 0.07]}}], "agreement_of_the_functionals": {"shifts_whose_sign_they_agree_on": 1, "shifts_whose_sign_they_disagree_on": 0, "their_mean_span": "0.32 eV, or 34% of the shifts' mean size"}, "structure": {"about": "In Å. The atoms with lines are numbered.", "atoms": ["W1 0.00 0.00 0.00", "F2 1.72 0.33 0.55", "F -0.53 -0.13 1.76", "F 0.53 0.13 -1.76", "F 0.36 -1.80 -0.03", "F -1.72 -0.33 -0.54", "F -0.36 1.80 0.02"]}, "run_times": ["a molecule's ground state and core hole in PySCF, in r²SCAN, 2 runs (7 atoms): 128 to 156 s each on 16 vCPUs (AMD EPYC)."]}